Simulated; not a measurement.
{"formula": "C3H7CoNO7", "space_group": "P2_12_12_1", "property": "altermagnetism and spin splitting", "method": {"name": "r²SCAN+U+rVV10 (U = 2.3 eV on Co)", "program": "dft", "known_error": "Its classing of a given order agreed with a second analysis for all 137 antiferromagnets in our tests, and r²SCAN overstated the largest splitting by 40% in the one metal that we set against photoemission (Yang et al., arXiv:2405.12575)."}, "notes": ["The remaining notes are on the crystal's structure and ground state.", "In our tests on oxides, the gap in r²SCAN with a U missed measured ones by 0.5 eV on average, and was about as often too wide as too narrow.", "r²SCAN+U+rVV10 can choose the wrong magnetic order, or give one to a crystal that really has none."], "structure": {"cell": {"a": 7.638, "b": 7.727, "c": 12.762}, "sites": [["N", "4a", -0.0008, 0.134, 0.2683], ["H", "4a", 0.0471, 0.659, 0.719], ["H", "4a", 0.0587, 0.1029, 0.3391], ["H", "4a", 0.092, 0.7313, 0.2193], ["H", "4a", 0.0933, 0.1737, 0.2137], ["H", "4a", 0.0935, 0.8091, 0.0402], ["H", "4a", 0.205, 0.5281, 0.2909], ["H", "4a", 0.2317, 0.7109, 0.4664], ["Co", "4a", 0.0606, 0.9931, 0.5864], ["C", "4a", 0.078, 0.2227, 0.7636], ["C", "4a", 0.1848, 0.2777, 0.0363], ["C", "4a", 0.1815, 0.7856, 0.973], ["O", "4a", 0.043, 0.3578, 0.0401], ["O", "4a", 0.0848, 0.4867, 0.2735], ["O", "4a", 0.1054, 0.3683, 0.8054], ["O", "4a", 0.1443, 0.6681, 0.9096], ["O", "4a", 0.1857, 0.1184, 0.4643], ["O", "4a", 0.1851, 0.1483, 0.7039], ["O", "4a", 0.2398, 0.182, 0.1098]], "relaxed_in": "r²SCAN+U+rVV10 (U = 2.3 eV on Co)", "starting_structure": "a measured one from the Crystallography Open Database"}, "values": {"is_altermagnet": true, "largest_spin_moment_within_a_sphere_μB": 2.62, "wave_type": "d", "mean_splitting_in_the_top_1_eV_of_filled_states_eV": 0.011, "mean_splitting_in_the_bottom_1_eV_of_empty_states_eV": 0.003, "largest_splitting_in_those_filled_states_eV": 0.067, "is_clearly_below_other_sorts_of_order": true, "best_other_order_less_best_altermagnet_meV_per_magnetic_atom": 0.8}, "ground_state": {"method": "r²SCAN+U+rVV10", "program": "dft", "energy_above_hull_meV_per_atom": 222, "magnetic_order": "antiferromagnetic"}, "notes_on_the_results": {"notes": ["In the calculated order, spins are opposed in all of the Co–Co pairs at 5.76 Å and in all at 5.79 Å. The real crystal's pattern can be another.", "It is an altermagnet, of d-wave type. No translation or inversion takes one spin's atoms to the other's, but a twofold screw rotation does. So the two spins' bands are split, with a sign that changes across two surfaces through Γ. Of the orders that were searched, the best that isn't an altermagnet lies 2.3 meV per Co higher. That compares the best order of each sort on the structure and k-points of the search's rougher runs, and so leaves out what each gains by relaxing. An order that alternates from cell to cell is no altermagnet. For each of the 7 distinct ways to double the cell, the one that is most like this order was also run, with no atom moved from this order's own relaxed structure. The lowest of those, which alternates across the (001) planes, lies 0.8 meV per Co higher. The energy that is given for the best other order counts the lowest of the doubled cells too.", "The splittings leave out spin–orbit coupling, and are between each band and the same band of the other spin at its k-point. A mean splitting is over a mesh of 251 k-points that is skewed to keep off the planes where symmetry allows no splitting. The largest splitting found in the top 1 eV of the filled states is 0.067 eV, between −0.44 and −0.38 eV from the valence top, at a point near k = (0.23, 0.31, 0.02). Bands are paired in order of energy, which understates a splitting where they cross. Here k is in the reciprocal axes of the conventional cell."]}, "run_times": {"this_property": ["r²SCAN+U+rVV10 single point with band energies (76 atoms, 75 k-points, bands at 125 k-points, spin-polarised): 6.0 min on 16 vCPUs (Intel Xeon).", "r²SCAN+U+rVV10 single point, 8 runs (spin-polarised): from 85 s (76 atoms, 32 k-points) to 3.7 min (152 atoms, 16 k-points) on 16 vCPUs, summing to 18 min.", "Together these used 6.3 vCPU-hours."]}}